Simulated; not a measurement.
{"formula": "La2Ni3RhSb4", "space_group": "P-4m2", "property": "orbital make-up of the electronic states", "method": {"name": "r²SCAN, with Löwdin's projections of the states", "program": "our DFT code", "known_error": "In our tests on 61 crystals, our DFT code and VASP agreed within 0.05 eV on a centre and 1 point on a share nine times in ten, but another choice of orbitals often changes a share by 10 to 60% of itself, and typically moves a centre by 0.1 eV, or by 0.3 for an early metal's d and 0.7 for a metal's p."}, "notes": ["Our DFT code projects the states on free atoms' orbitals, made orthogonal by Löwdin's method, and our own script averages over energy, so counts and shares are approximate.", "A shell's centre is the mean energy of the middle 80% of its filled states, over all its element's atoms, and its marks are the means around their 10% and 90% points. Its count includes its share of the bonds, so a formally empty shell has one too.", "Energies are from the Fermi level, and states are counted down to −12 eV, or −17 for La 5d, Sb 5s and Sb 5p. A shell may have gaps between its marks, so its centre is a mean and needn't be a level. Weight in a distant band can pull a mark far out, and the centre too.", "Densities of states are of both spins, and are converged to about 5%, except beside narrow peaks and in dips. Those at the Fermi level are averaged over about 0.1 eV, so beside a steep edge they take in its tail.", "The rest of the states lies in shells that aren't named, such as most elements' outer s, or in no orbital, as between the atoms. Most metals' empty p shells aren't projected on, so their neighbours' counts and shares take in part of that weight.", "The d shell of La is wide enough to take in part of the neighbours' states, so its weight in the filled states and at the Fermi level can be too high.", "The f shell of La is empty in the free atom, so its count is mixed in from other states, and its weight in the filled states and at the Fermi level depends much on the projection.", "These states are calculated without spin–orbit coupling, which would split Sb 5p."], "structure": {"cell": {"a": 4.537, "c": 10.034}, "sites": [["La", "2g", 0, 0.5, 0.2426], ["Ni", "1a", 0, 0, 0], ["Ni", "2g", 0, 0.5, 0.6175], ["Rh", "1b", 0.5, 0.5, 0], ["Sb", "1c", 0.5, 0.5, 0.5], ["Sb", "1d", 0, 0, 0.5], ["Sb", "2g", 0, 0.5, 0.869]], "relaxed_in": "r²SCAN", "starting_structure": "a calculated one from the Alexandria database"}, "values": {"filled_shells": {"La 5d": {"electrons_per_atom": 2.3, "centre_eV": -2.71, "lower_mark_eV": null, "upper_mark_eV": -0.4}, "La 4f": {"electrons_per_atom": 0.2, "centre_eV": -1.77, "lower_mark_eV": -4.9, "upper_mark_eV": -0.2}, "Ni 3d": {"electrons_per_atom": 9.0, "centre_eV": -1.97, "lower_mark_eV": -3.5, "upper_mark_eV": -0.9}, "Rh 4d": {"electrons_per_atom": 8.5, "centre_eV": -2.43, "lower_mark_eV": -4.3, "upper_mark_eV": -0.7}, "Sb 5s": {"electrons_per_atom": 1.6, "centre_eV": -10.04, "lower_mark_eV": -11.5, "upper_mark_eV": -5.4}, "Sb 5p": {"electrons_per_atom": 3.5, "centre_eV": -3.76, "lower_mark_eV": -5.9, "upper_mark_eV": -1.1}}, "states_at_the_fermi_level_per_eV_per_atom": 0.5, "mean_states_per_eV_per_atom_in_ranges_from_the_fermi_level": {"−1.5 to 0 eV": 0.85, "−0.3 to 0 eV": 0.65, "0 to 0.3 eV": 0.44, "0 to 1.5 eV": 0.39}, "shares_at_the_fermi_level_percent": {"Ni 3d": 30, "Sb 5p": 22, "La 5d": 18, "Rh 4d": 17, "La 4f": 3, "Sb 5s": 3, "the rest": 6}, "states_at_the_fermi_level_per_eV_per_atom_of_its_element": {"La 5d": 0.46, "La 4f": 0.088, "Ni 3d": 0.5, "Rh 4d": 0.85, "Sb 5s": 0.042, "Sb 5p": 0.28}}, "ground_state": {"method": "r²SCAN", "program": "our DFT code", "energy_above_hull_meV_per_atom": 14, "magnetic_order": "none"}, "notes_on_the_results": {"notes": ["Part of La 5d lies far down, among the s bands, which pull its lower mark down to −8.1 eV, so that isn't given as a value.", "Within 1.5 eV of the Fermi level the density of states, per eV and atom and averaged over about 0.1 eV, is highest (2.13) at the lower end of that range. Within 1.5 eV of the Fermi level it is lowest (0.27) at +1.10 eV."]}, "run_times": {"this_property": ["Our DFT code, r²SCAN single point with density of states (10 atoms, 256 k-points, 1,575-point k-mesh for the density of states): 46 s on 16 vCPUs (AMD EPYC)."]}}